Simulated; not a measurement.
{"formula": "Y4SiAsTe2", "space_group": "P2/m", "property": "relaxed structure and formation energy", "method": {"name": "r²SCAN+rVV10", "program": "dft"}, "notes": ["A learned potential took the relaxation's first steps, and DFT finished it. No distortion of lower symmetry was looked for, except any that an order of spins or orbitals brings, so the crystal may be unstable against one.", "The values with spin–orbit coupling rest on a further run, with no atom moved. All the others leave it out.", "The hull is built from a list of measured and predicted phases of these elements, in the same method. Most of those were relaxed by a learned potential and then loosely by DFT, which in a few left the potential's cell as it was.", "In our tests the cohesive energies of 22 transition metals missed by 0.4 eV per atom on average, and a compound carries its elements' errors in proportion.", "The states at the Fermi level are averaged over about 0.1 eV.", "A label such as Y1 counts that element's sites, in the structure's order.", "Our list of phases has no other structure of this formula, so none was compared."], "structure": {"cell": {"a": 7.281, "b": 4.203, "c": 7.442, "beta": 108.94}, "sites": [["Y", "2m", 0.2564, 0, 0.7813], ["Y", "2n", 0.236, 0.5, 0.2191], ["Si", "1a", 0, 0, 0], ["As", "1e", 0.5, 0.5, 0], ["Te", "1f", 0, 0.5, 0.5], ["Te", "1g", 0.5, 0, 0.5]], "relaxed_in": "r²SCAN+rVV10", "before_relaxation": {"source": "a calculated one from the Alexandria database", "space_group": "P2/m", "cell": {"a": 7.314, "b": 4.219, "c": 7.479, "beta": 108.96}, "sites": [["Y", "2m", 0.256, 0, 0.7816], ["Y", "2n", 0.2356, 0.5, 0.2188], ["Si", "1a", 0, 0, 0], ["As", "1e", 0.5, 0.5, 0], ["Te", "1f", 0, 0.5, 0.5], ["Te", "1g", 0.5, 0, 0.5]]}}, "values": {"formation_energy_eV_per_atom": -1.567, "energy_above_hull_meV_per_atom": 0, "cohesive_energy_eV_per_atom": 5.35, "band_gap_eV": 0.0, "states_at_fermi_level_per_eV_per_atom": 0.27, "unenhanced_sommerfeld_coefficient_mJ_per_K2_per_mol_of_atoms": 0.63, "density_g_per_cm3": 5.5, "volume_Å3_per_atom": 26.92, "magnetic_order": "none", "formation_energy_with_spin_orbit_eV_per_atom": -1.563, "band_gap_with_spin_orbit_eV": 0.0, "states_at_fermi_level_with_spin_orbit_per_eV_per_atom": 0.27, "dimensions_of_bonding": 3, "is_polar": false, "nearest_neighbours_Å": {"Y–Si": 2.85, "Y–As": 2.89, "Y–Te": 3.11}, "neighbours": {"Y1": "1 Si at 2.85 Å, 2 As at 2.89 Å and 3 Te (2 at 3.12 and 1 at 3.15 Å)", "Y2": "2 Si at 2.86 Å, 1 As at 2.90 Å and 3 Te (1 at 3.11 and 2 at 3.14 Å)", "Si": "6 Y (2 at 2.85 and 4 at 2.86 Å) [octahedron, angles 86 to 94°]", "As": "6 Y (4 at 2.89 and 2 at 2.90 Å)", "Te1": "6 Y (2 at 3.11 and 4 at 3.12 Å)", "Te2": "6 Y (4 at 3.14 and 2 at 3.15 Å)"}, "shortest_distances_of_other_pairs_Å": {"Y–Y": 3.89}, "lowest_mixture_of_other_formulas": [{"formula": "Y3SiTe2", "space_group": "Fddd", "share_of_atoms": 0.625, "formation_energy_eV_per_atom": -1.46, "structure_is_by_analogy": true}, {"formula": "Y4As3Te", "space_group": "P6_3/mmc", "share_of_atoms": 0.333, "formation_energy_eV_per_atom": -1.823, "structure_is_by_analogy": true}, {"formula": "YSi", "space_group": "Cmcm", "share_of_atoms": 0.042, "formation_energy_eV_per_atom": -0.925, "structure_is_from": "the Materials Project"}], "energy_above_that_mixture_meV_per_atom": -8}, "notes_on_the_results": {"notes": ["Through its 2 As and 3 Te, Y1 shares edges with 8 Y, and corners with 9 Y (Y–As/Te–Y 84 to 180°). Through its 1 As and 3 Te, Y2 shares edges with 5 Y, and corners with 10 Y (Y–As/Te–Y 84 to 180°). That count leaves out Si.", "The formation energy is relative to hcp Y (ferromagnetic in r²SCAN+rVV10, unlike the real metal; the moments lower that metal by about 40 meV per Y atom), diamond Si, grey As and trigonal Te.", "The relaxed crystal is itself among the listed phases, one from Alexandria.", "No lower state came from starting with parallel spins."], "on_the_method": {"known_error": "On compounds with a large volume per atom in our tests, it missed measured formation enthalpies by 0.06 eV per atom and volumes by 1.7% on average. Its competing phases and elements may have used any of our builds. Put on one zero, their energies agreed within 0.13 meV per atom in nine of ten, but about one magnetic run in fifty ended in another state."}}, "run_times": {"relaxation_and_ground_state": ["The learned potential PET-MAD, first guess at the structure, which DFT may not use (8 atoms): 10 s on 4 vCPUs (Intel Xeon).", "r²SCAN+rVV10 single point (8 atoms, 48 k-points, spin-polarised): 17 s on 4 vCPUs (AMD EPYC).", "r²SCAN+rVV10 relaxation, 2 runs (8 atoms): 13 s (168 k-points, 5 steps) and 19 s (384 k-points, 4 steps) on 16 vCPUs (AMD EPYC).", "r²SCAN+rVV10 single point, 3 runs (8 atoms): from 9 s to 10 s (both of those: 144 k-points, spin-polarised, light settings) on 16 vCPUs (AMD EPYC), summing to 29 s.", "r²SCAN+rVV10 single point (8 atoms, 144 k-points, light settings): 11 s on 4 vCPUs (AMD EPYC).", "r²SCAN+rVV10 single point with band energies (8 atoms, 240 k-points, bands at 299 k-points): 11 s on 16 vCPUs (AMD EPYC).", "r²SCAN+rVV10 single point with density of states (8 atoms, 96 k-points, 768-point k-mesh for the density of states): 10 s on 16 vCPUs (AMD EPYC).", "r²SCAN+rVV10+SOC single point with density of states (8 atoms, 96 k-points, 768-point k-mesh for the density of states): 29 s on 16 vCPUs (AMD EPYC).", "Together these used 32 vCPU-minutes."]}}